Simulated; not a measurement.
{"formula": "Nd3CuSnS7", "space_group": "P6_3", "property": "orbital make-up of the electronic states", "method": {"name": "r²SCAN, with Löwdin's projections of the states", "program": "our DFT code", "known_error": "In our tests on 61 crystals, our DFT code and VASP agreed within 0.05 eV on a centre and 1 point on a share nine times in ten, but another choice of orbitals often changes a share by 10 to 60% of itself, and typically moves a centre by 0.1 eV, or by 0.3 for an early metal's d and 0.7 for a metal's p."}, "notes": ["Our DFT code projects the states on free atoms' orbitals, made orthogonal by Löwdin's method, and our own script averages over energy, so counts and shares are approximate.", "A shell's centre is the mean energy of the middle 80% of its filled states, over all its element's atoms, and its marks are the means around their 10% and 90% points. Its count includes its share of the bonds, so a formally empty shell has one too.", "Energies are from the valence-band top, and states are counted down to −12 eV, or −17 for Nd 5d, Sn 5s, Sn 5p and S 3p. A shell may have gaps between its marks, so its centre is a mean and needn't be a level. Weight in a distant band can pull a mark far out, and the centre too.", "The shares of the highest filled and the lowest empty state are means over any states that are degenerate with them. Those within 0.3 eV can differ, since a flatter band nearby can outweigh that state.", "The rest of the states lies in shells that aren't named, such as most elements' outer s, or in no orbital, as between the atoms. Most metals' empty p shells aren't projected on, so their neighbours' counts and shares take in part of that weight.", "The d shell of Nd is wide enough to take in part of the neighbours' states, so its weight in the filled states can be too high.", "These states are calculated without spin–orbit coupling, which would split Sn 5p.", "The remaining notes are on the crystal's structure and ground state.", "Nd is calculated as trivalent, with its 4f electrons held in the core, so their moment and levels are left out. Its PAW file is pslibrary's, regenerated with an added f projector that was set by agreement with VASP.", "r²SCAN puts Cu's and Ag's filled d levels too high, so such a compound's gap is typically 0.6 to 1.1 eV too narrow, and can close.", "The ground state's values with spin–orbit coupling are our DFT code's without it, plus the changes that VASP finds in r²SCAN, since our DFT code can't add it with our PAW files that hold 4f electrons in the core."], "structure": {"cell": {"a": 10.079, "c": 6.232}, "sites": [["Nd", "6c", 0.144, 0.3589, 0], ["Cu", "2a", 0, 0, 0.0827], ["Sn", "2b", "1/3", "2/3", 0.4294], ["S", "2b", "1/3", "2/3", 0.8096], ["S", "6c", 0.0875, 0.568, 0.26], ["S", "6c", 0.1054, 0.2545, 0.5607]], "relaxed_in": "r²SCAN", "starting_structure": "a calculated one from the Materials Project"}, "values": {"filled_shells": {"Nd 5d": {"electrons_per_atom": 1.8, "centre_eV": null, "lower_mark_eV": null, "upper_mark_eV": -0.9}, "Cu 3d": {"electrons_per_atom": 9.7, "centre_eV": -1.61, "lower_mark_eV": -3.3, "upper_mark_eV": -0.4}, "Sn 5s": {"electrons_per_atom": 1.2, "centre_eV": -8.67, "lower_mark_eV": -13.5, "upper_mark_eV": -5.6}, "Sn 5p": {"electrons_per_atom": 1.9, "centre_eV": null, "lower_mark_eV": null, "upper_mark_eV": -2.3}, "S 3p": {"electrons_per_atom": 4.7, "centre_eV": -2.51, "lower_mark_eV": -4.3, "upper_mark_eV": -0.9}}, "shares_within_0.3_eV_of_the_valence_band_top_percent": {"S 3p": 55, "Cu 3d": 35, "Nd 5d": 8, "the rest": 2}, "shares_within_0.3_eV_of_the_conduction_band_bottom_percent": {"S 3p": 35, "Sn 5s": 28, "Nd 5d": 24, "Sn 5p": 2, "Cu 3d": 1, "the rest": 11}, "shares_of_the_highest_filled_state_percent": {"S 3p": 63, "Cu 3d": 30, "Nd 5d": 4, "the rest": 2}, "shares_of_the_lowest_empty_state_percent": {"S 3p": 34, "Sn 5s": 31, "Nd 5d": 19, "Sn 5p": 3, "the rest": 13}}, "ground_state": {"method": "r²SCAN", "program": "our DFT code", "energy_above_hull_meV_per_atom": 0, "magnetic_order_without_4f_moments": "none"}, "notes_on_the_results": {"notes": ["Part of Nd 5d lies far down, among the s bands, which pull its lower mark down to −11.2 eV, and can pull its centre too, which comes out at −3.45 eV, so neither is given as a value.", "Part of Sn 5p lies far down, among the s bands, which pull its lower mark down to −12.6 eV, and can pull its centre too, which comes out at −6.16 eV, so neither is given as a value."]}, "run_times": {"this_property": ["Our DFT code, r²SCAN single point with density of states (24 atoms, 36 k-points, 441-point k-mesh for the density of states): 71 s on 16 vCPUs (AMD EPYC)."]}}